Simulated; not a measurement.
{"formula": "Ba2YPt4Sn3", "space_group": "P-4m2", "property": "plasma frequency and Fermi velocity", "method": {"name": "r²SCAN", "program": "The DFT code and BoltzTraP2 26.3.1", "known_error": "In our tests on 28 metals, its plasma frequencies missed the measured ones by 13% in the median and were mostly too high, most of all in the magnets Fe and FeSn, at 1.7 and 2.6 times the measured."}, "notes": ["BoltzTraP2 interpolated the bands from 216 irreducible k-points. The sums over the Fermi surface are at 300 K, without spin–orbit coupling. The plasma frequency is Drude's, unscreened. All electrons are taken to have one mean free path λ, which isn't calculated. Correlations that make electrons heavier are left out."], "values": {"plasma_frequency_eV": 3.36, "rms_fermi_velocity_1e5_m_per_s": 4.86, "resistivity_times_mean_free_path_1e-16_ohm_m2": 22.3, "lowest_plasma_frequency_eV": 2.27, "highest_plasma_frequency_eV": 3.79, "resistivity_times_mean_free_path_along_best_axis_1e-16_ohm_m2": 17.5, "resistivity_times_mean_free_path_along_worst_axis_1e-16_ohm_m2": 48.4}, "structure": {"cell": {"a": 4.741, "c": 11.102}, "sites": [["Ba", "2g", 0, 0.5, 0.2663], ["Y", "1a", 0, 0, 0], ["Pt", "1c", 0.5, 0.5, 0.5], ["Pt", "1d", 0, 0, 0.5], ["Pt", "2g", 0, 0.5, 0.8604], ["Sn", "1b", 0.5, 0.5, 0], ["Sn", "2g", 0, 0.5, 0.6168]], "relaxed_in": "r²SCAN", "starting_structure": "a calculated one from the Alexandria database"}, "ground_state": {"method": "r²SCAN", "program": "dft", "energy_above_hull_meV_per_atom": 76, "magnetic_order": "none"}, "notes_on_the_results": {"notes": ["The plasma frequency is 3.79 eV in the ab plane and 2.27 along c, with a root mean square of 3.36. On their own k-mesh, these sums have 0.46 states per eV and atom at the Fermi level.", "The resistivity times λ is 17.5 × 10⁻¹⁶ Ω m² in the ab plane and 48.4 along c, with a harmonic mean of 22.3."]}, "run_times": {"this_property": ["r²SCAN single point with band energies (10 atoms, 196 k-points, bands at 40 k-points): 17 s on 4 vCPUs (AMD EPYC).", "r²SCAN single point with band energies, 4 runs (10 atoms, 196 k-points): from 15 s (bands at 92 k-points) to 39 s (bands at 320 k-points) on 16 vCPUs (AMD EPYC), summing to 1.9 min.", "BoltzTraP2, band interpolation and Boltzmann transport, 3 runs (10 atoms, 7 bands): from 3 s (40 irreducible k-points) to 4 s (216 irreducible k-points) on 4 vCPUs (Intel Xeon), summing to 10 s.", "Together these used 32 vCPU-minutes."]}}